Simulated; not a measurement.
{"formula": "Tl5BiS4", "space_group": "C2/m", "property": "band gap under pressure", "method": {"name": "r²SCAN+rVV10, from cells of slightly less and more volume with the shape and atoms relaxed, at 0 K", "program": "dft", "known_error": "In our tests of r²SCAN on nine mostly stiff crystals without moments, the gap's dE/d ln V was on average 1.0 eV from the measured one and its dE/dP 7 meV per GPa, though a soft crystal's error per GPa can be many times that."}, "notes": ["The slopes leave out spin–orbit coupling, which can change them.", "The remaining notes are on the crystal's structure and ground state.", "Without spin–orbit coupling, the gap in r²SCAN+rVV10 of a compound of Pb, Bi or Po can be far wider than the real one, as it is in PbTe and Bi₂Te₃.", "With spin–orbit coupling a gap in r²SCAN+rVV10 is usually too narrow, so it needn't be nearer the real one than the gap without."], "caution": "Some of these results are doubtful; see the notes after them.", "values": {"gap_slope_with_pressure_meV_per_GPa": null, "gap_slope_with_log_volume_eV": null, "least_direct_gap_slope_with_log_volume_eV": 0.67, "hydrostatic_bulk_modulus_GPa": 24.2}, "structure": {"cell": {"a": 17.992, "b": 4.122, "c": 8.269, "beta": 111.9}, "sites": [["Tl", "2a", 0, 0, 0], ["Tl", "4i", 0.3014, 0, 0.1897], ["Tl", "4i", 0.3459, 0, 0.7121], ["Bi", "2c", 0, 0, 0.5], ["S", "4i", 0.1619, 0, 0.5354], ["S", "4i", 0.4664, 0, 0.2477]], "relaxed_in": "r²SCAN+rVV10", "starting_structure": "a calculated one from the Alexandria database"}, "ground_state": {"method": "r²SCAN+rVV10", "program": "dft", "energy_above_hull_meV_per_atom": 22, "band_gap_eV": 0.65, "band_gap_with_spin_orbit_eV": 0.49, "magnetic_order": "none"}, "notes_on_the_results": {"notes": ["With 2% less and more volume (steps of 0.02 in ln V), and the shape and atoms relaxed, the pressure changes by +0.52 and −0.45 GPa, which is a bulk modulus of 24.2 GPa. Each 1% of volume changes a by 0.32%, b by 0.07% and c by 0.36%, and the angles too.", "The r²SCAN+rVV10 gap changes by −62 meV when squeezed and by +37 meV when stretched. Those make no single slope. The squeezed side alone gives a dE/d ln V of 3.10 eV and the stretched side 1.85, and neither counts as a result.", "The least direct gap changes by −11 meV when squeezed and by +16 meV when stretched, so its dE/d ln V is 0.67 eV and its dE/dP is −27.6 meV per GPa.", "A slope of under 1 eV in the volume is within the method's error, so even its sign is unsure."]}, "run_times": {"this_property": ["r²SCAN+rVV10 relaxation in a fixed cell, 7 runs (10 atoms, 135 k-points): from 9 s (3 steps) to 27 s (5 steps) on 16 vCPUs (Intel Xeon), summing to 1.9 min.", "r²SCAN+rVV10 single point with band energies, 3 runs (10 atoms, 80 k-points, bands at 47 k-points): 6 to 10 s each on 16 vCPUs (Intel Xeon), summing to 25 s.", "Together these used 36 vCPU-minutes."]}}